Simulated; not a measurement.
{"formula": "KSc2F7", "space_group": "Cmmm", "property": "point defect", "of": {"defect": "K on Sc's site"}, "method": {"name": "r²SCAN supercell at one k-point, searched from several starting structures in PBEsol, corrected for its size, and set against HSE06's band edges", "program": "VASP 6.6.1, with our DFT code for the band edges and the permittivity, and pydefect 0.10.1 for the correction"}, "notes": ["Charges from 0 to −2 were calculated, in a supercell of 60 atoms whose images lie 10.2 Å apart. There, at one mean-value k-point, away from Γ, VASP relaxed eight defect structures with PBEsol, and then, with r²SCAN, the best at each charge that the defect held. A relaxation stops, often at its first step in the second functional, once it is predicted to gain under 4 meV more in the first or 8 meV in the second, and that gain is counted. One that runs out of steps may have up to 50 meV left. The size correction (after Kumagai and Oba) uses a static permittivity of 7.5 to 11.6 by axis.", "Only the nearest neighbours are listed, so longer bonds may be left out.", "The remaining notes are on the crystal's structure and ground state.", "The gap of a halide in r²SCAN is typically 25 to 35% too narrow, by our tests."], "caution": "Some of these results are doubtful; see the notes after them.", "values": {"stable_charges": null, "transition_levels": null, "formation_energy_with_fermi_level_at_valence_band_top_eV": null, "formation_energy_with_fermi_level_in_mid_gap_eV": null}, "structure": {"cell": {"a": 6.525, "b": 10.59, "c": 4.043}, "sites": [["K", "2a", 0, 0, 0], ["Sc", "4j", 0, 0.3068, 0.5], ["F", "2c", 0.5, 0, 0.5], ["F", "4i", 0, 0.2968, 0], ["F", "8q", 0.1893, 0.1444, 0.5]], "relaxed_in": "r²SCAN", "starting_structure": "a calculated one from the Materials Project"}, "ground_state": {"method": "r²SCAN", "program": "our DFT code", "energy_above_hull_meV_per_atom": 0, "magnetic_order": "none"}, "notes_on_the_results": {"notes": ["The band edges are HSE06's, by our DFT code, 8.3 eV apart. Aligned by the mean electrostatic potential, HSE06's valence-band top lies 1.03 eV below r²SCAN's, and its conduction-band bottom 0.73 eV above r²SCAN's, whose gap is 6.58 eV with the supercell's settings. Unless it is said below, a deep level stays put while those edges move, so its depth changes by that edge's shift.", "The defect's levels aren't settled, since at a charge of 0 and −2 the whole cell rearranged. Started from the same rearrangement, the perfect supercell gains nothing that matters in PBEsol, so the rearrangement is the defect's own, and reaches too far for this cell.", "The study goes on without counting those runs of the defect, so none of the numbers below is settled. That leaves no calculated state at a charge of −2, though one there may be stable. It may lie far lower, so any formation energy below may be far too high, and any charge beyond those that were calculated is a guess. As the Fermi level rises through the gap, the defect's charge goes from 0 to −1. (0/−1) isn't settled: at a charge of 0, a state that holds its hole may be missing. It isn't known whether the defect can turn positive. But one of the defect's orbitals is on the border between those that move with their band edge and those that don't, which leaves its formation energy unsettled.", "At a charge of −1, with one unpaired electron and 78% of the atoms' spin on five F, it has 7 F at 2.38 to 2.87 Å, where Sc had 7 F at 2.02 to 2.12 Å, and lies 0.7 Å off the site, and one F atom has moved 1.6 Å away from the defect's site.", "Formation energy, not settled: 2.03 eV with the Fermi level in mid-gap (5.95 eV or less at the valence-band top and −2.14 eV at the conduction-band bottom), under the conditions of growth that favour the defect most, with chemical potentials, counted from the elements at 0 K, of −5.10 eV for K and −13.95 eV for Sc, in equilibrium with F₂ gas at 1000 K and 1 bar and solid K₂ScF₅ (structure by analogy). Under the conditions that favour it least, it costs 9.76 eV more. Where the energy is below zero, the defect would form until it had moved the Fermi level.", "At a charge of 0 and −2 at least one starting structure didn't settle, or rearranged the whole cell, and is left out.", "These further numbers aren't settled. A state at a charge of −2 isn't counted, since the whole cell rearranged. If it is counted, then by r²SCAN's own states, at 0, −1 and −2, (0/−1) lies 0.95 eV inside the valence band, and (−1/−2) lies 2.10 eV above the valence-band top. A carrier in a wide orbital is counted from its band edge there, and moves with it from r²SCAN to HSE06. The energy of so spread a hole depends on the cell. At its one k-point, the perfect crystal's highest filled level lies 0.03 eV below the valence-band top. The formation energy in mid-gap is then −0.04 eV, under the conditions of growth that favour the defect most."], "on_the_method": {"known_error": "This sort of defect wasn't checked systematically, but donors' levels deeper than 0.1 eV were 0.4 eV from measured ones on average, and anion vacancies' 0.6 eV; formation energies were 0.5 eV off for Schottky and Frenkel pairs, nearly all in halides, and a like calculation of neutral oxygen vacancies was 0.8 eV off."}}, "run_times": {"this_property": ["Our DFT code, r²SCAN single point (10 atoms, 72 k-points): 8 s on 4 vCPUs (Intel Xeon).", "Our DFT code, HSE06 single point with band energies (10 atoms, 45 k-points, bands at 3 k-points): 15 s on 16 vCPUs (Intel Xeon).", "Our DFT code, r²SCAN single point with band energies (10 atoms, 175 k-points, bands at 4 k-points): 14 s on 4 vCPUs (Intel Xeon).", "Our DFT code, r²SCAN DFPT Γ-point phonons, permittivity and Born charges with their ground state (10 atoms, 72 k-points, further k-points of its own for the field's response): 17 s on 16 vCPUs (AMD EPYC).", "pydefect, finite-size charge corrections, 7 runs: 1 to 3 s each on 4 vCPUs (AMD EPYC), summing to 14 s.", "Its runs, timed or not, include those on the perfect crystal, and any on an element, but not those behind its hull of competing phases."]}}